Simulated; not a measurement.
{"formula": "SrCu2SiP", "space_group": "I4mm", "property": "Bader charges", "method": {"name": "r²SCAN, with Bader's analysis of the density", "program": "our DFT code", "known_error": "In our tests on over 100 crystals, our DFT code's and VASP's mean charges of an element differed by 0.01 e in the median, and by about 0.3 e at most, in perchlorates, where our DFT code's match a calculation with all the electrons."}, "notes": ["A Bader charge is not an oxidation state: in a salt it's usually smaller, and in an alloy it also counts how the atoms share the space.", "Our own script averages the atoms' charges, and gives any maximum of the density on a bond between two like atoms of a non-metal or metalloid to those atoms.", "Electrons between the atoms, as in an electride, count as an atom's unless the density has a maximum there."], "structure": {"cell": {"a": 4.128, "c": 9.894}, "sites": [["Sr", "2a", 0, 0, 0], ["Cu", "4b", 0, 0.5, 0.2486], ["Si", "2a", 0, 0, 0.3726], ["P", "2a", 0, 0, 0.6114]], "relaxed_in": "r²SCAN", "starting_structure": "a calculated one from the Open Quantum Materials Database"}, "values": {"mean_charges_e": {"Sr": 1.37, "Cu": -0.04, "Si": -0.05, "P": -1.24}, "mean_basin_volumes_Å3": {"Sr": 16.7, "Cu": 14.2, "Si": 17.2, "P": 22.0}}, "ground_state": {"method": "r²SCAN", "program": "our DFT code", "energy_above_hull_meV_per_atom": 69, "magnetic_order": "none"}, "run_times": {"this_property": ["Our DFT code, r²SCAN single point with Bader charges (5 atoms, 1,125 k-points): 16 s on 4 vCPUs (AMD EPYC)."]}}